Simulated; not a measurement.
{"formula": "LiTa3Ir4Sb4", "space_group": "I-42m", "property": "spin–orbit splittings at the band edges", "method": {"name": "r²SCAN with spin–orbit coupling", "program": "dft", "known_error": "In our tests on 11 semiconductors with no atom heavier than tellurium, r²SCAN's split-off energies were typically 5% under the measured ones (in Carrier and Wei, arXiv:cond-mat/0403409), while its gaps are usually too narrow, and its spin splittings have had only one test against measurement (Sakano et al., arXiv:1205.3005)."}, "notes": ["The bands, and so the gap, were made self-consistent with spin–orbit coupling, with no atom moved.", "Coordinates of k are in the reciprocal axes of the conventional cell."], "caution": "The crystal's structure or ground state is in some doubt; see the notes after the results.", "values": {"r²SCAN_gap_without_the_coupling_eV": 0.91, "r²SCAN_gap_with_the_coupling_eV": 0.85, "valence_top_at": "near k = (0.5, 0.48, 0.02)", "conduction_bottom_at": "near k = (0.02, 0, 0.99)", "valence_spin_splitting_meV": 12, "valence_spin_splitting_coefficient_α_eV_Å": 0.41, "conduction_spin_splitting_meV": 5, "conduction_spin_splitting_coefficient_α_eV_Å": 0.15}, "structure": {"cell": {"a": 6.209, "c": 12.307}, "sites": [["Li", "2a", 0, 0, 0], ["Ta", "2b", 0, 0, 0.5], ["Ta", "4d", 0, 0.5, 0.25], ["Ir", "8i", 0.2335, 0.2335, 0.3684], ["Sb", "4c", 0, 0.5, 0], ["Sb", "4e", 0, 0, 0.2357]], "relaxed_in": "r²SCAN", "starting_structure": "a calculated one from the Open Quantum Materials Database"}, "ground_state": {"method": "r²SCAN", "program": "dft", "energy_above_hull_meV_per_atom": 0, "magnetic_order": "none"}, "notes_on_the_results": {"notes": ["Without the coupling, the valence edge at the zone-boundary point k = (0.5, 0.5, 0) has three levels within 172 meV. With it, the second pair of levels there lies 158 meV lower than the first, and the third 242 meV lower. The closest fit to one threefold level has a split-off energy of 166 meV, with the reverse of the coupling's sign in p orbitals. That doesn't count as a value, since the fit misses one of the levels by 28 meV.", "Without the coupling, the conduction edge isn't a threefold level that lies clear of the other bands, so it gets no split-off energy.", "Spins at the valence edge: the band's two branches lie 12 meV apart. The edge lies 0.024 Å⁻¹ from the zone-boundary point k = (0.5, 0.5, 0), where time reversal makes them meet, and 3.0 meV higher than the band there. Near that point they part by 2αk, with a linear coefficient α of 0.41 eV Å along [1 1 0] and next to nothing across it. The edge's offset is partly in a direction with less splitting, and parts the levels only as 0.015 Å⁻¹ would at the largest α. The two branches carry next to no spin. What they have is about 2% of a full spin, and its share on one axis, 100%, doesn't count.", "Spins at the conduction edge: the band's two branches lie 4.8 meV apart. The edge lies 0.016 Å⁻¹ from the zone-boundary point k = (0, 0, 1), where time reversal makes them meet, and under 1 meV lower than the band there. Near that point they part by 2αk, with a linear coefficient α of 0.15 eV Å across [0 0 1] and next to nothing along it. The spins turn the opposite way to k as k goes round the point, in Dresselhaus's pattern. Their component along any one axis makes up at most 50% of their squared length, with each direction of k weighted by its splitting squared. Rashba's pattern makes up 0% of the spins' squared length, with the same weights.", "The remaining notes are on the crystal's structure and ground state.", "Without spin–orbit coupling, a narrow gap in r²SCAN of a compound of Sb, Te, Hg or Tl can be too wide as well as too narrow."]}, "run_times": {"this_property": ["r²SCAN+SOC single point with band energies (12 atoms, 75 k-points, with a search for the band edges over many further k-points): 47 s on 16 vCPUs (Intel Xeon)."]}}